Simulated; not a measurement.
{"subject": "diamond with Bi on 3.12% of the C sites (5.5×10²¹ cm⁻³)", "series": ["Dopants on 3.12% of the C sites of diamond (5.5×10²¹ cm⁻³)", "Bi in diamond"], "host": {"name": "diamond", "space_group": "Fd-3m", "conventional_vectors_ang": {"a": [3.56, 0.0, 0.0], "b": [0.0, 3.56, 0.0], "c": [0.0, 0.0, 3.56]}, "about": "Its lattice was relaxed beforehand in our DFT code, with r²SCAN.", "conduction_edge_at": "0.73 of the way from Γ to X", "valence_edge_at": "Γ"}, "cell": {"about": "One neutral dopant in a periodic cell with the undoped lattice, so the dopants form an ordered array, all of them substitutional, with no pairs, clusters or compensating defects. It doesn't show whether so much can be dissolved, or how much of it would be active in a real sample. In particular, one neutral dopant can't form a negative DX centre by taking another's electron.", "formula": "C31Bi", "nearest_dopants_apart_ang": 6.2, "vectors_ang": [[-3.56, 3.56, 3.56], [3.56, -3.56, 3.56], [3.56, 3.56, -3.56]]}, "structure": {"method": "r²SCAN in VASP 6.6.1 (our patched build), on a k-mesh of 4×4×4, shifted off Γ, with our own optimiser. PBEsol first relaxed 6 starts with no symmetry in a cell of 64 atoms: the dopant on its site, with its neighbours moved out or in, with a bond broken in either of two ways, and shaken. r²SCAN then relaxed the lowest few there, each with the symmetry that it nearly had, and the best once more with no symmetry and a bond stretched. The lowest, and up to three others that might be lower at this concentration, were then relaxed in this cell. A form with less symmetry is taken only if it's lower by about 0.03 eV. In r²SCAN, a dopant whose valence differs from the replaced atom's began with a moment, and unless one is given lost it, or was lower without it. A hybrid's own relaxation, which wasn't run, might trap a carrier that this leaves free. On a k-mesh of 6×6×6, shifted off Γ, the best form's forces were large, so it was relaxed again there.", "site": "C site, beside 4 C", "point_group": "-43m", "keeps_the_site's_symmetry": true, "dopant's_move_ang": 0.0, "bonds_ang": ["C 1.944", "C 1.944", "C 1.944", "C 1.944"], "the_replaced_atom's_bonds_ang": ["C 1.541", "C 1.541", "C 1.541", "C 1.541"], "atoms_near_the_dopant_ang": ["Bi 0.000 0.000 0.000", "C -1.122 -1.122 -1.122", "C 1.122 1.122 -1.122", "C 1.122 -1.122 1.122", "C -1.122 1.122 1.122", "C 0.044 -1.836 1.836", "C 0.044 1.836 -1.836", "C -1.836 0.044 1.836", "C 1.836 1.836 -0.044", "C 1.836 -0.044 1.836", "C -1.836 1.836 0.044", "C -0.044 1.836 1.836", "C -0.044 -1.836 -1.836", "C 1.836 0.044 -1.836", "C 1.836 -1.836 0.044", "C -1.836 -0.044 -1.836", "C -1.836 -1.836 -0.044", "C -0.853 -2.680 0.853", "C 2.680 -0.853 -0.853", "C -0.853 0.853 -2.680", "C -2.680 -0.853 0.853", "C -2.680 0.853 -0.853", "C -0.853 2.680 -0.853", "C -0.853 -0.853 2.680", "C 2.680 0.853 0.853", "C 0.853 -0.853 -2.680", "C 0.853 -2.680 -0.853", "C 0.853 2.680 0.853", "C 0.853 0.853 2.680"]}, "lattice_strain": {"method": "r²SCAN in VASP 6.6.1 (our patched build): the doped cell's stress, less the undoped cell's and corrected for the plane waves' cutoff and the forces left on its atoms, over the host's stiffness. This is the strain that would free the cell, to first order, averaged over the dopant's orientations. It includes the free carriers' own effect. The bands below are at the undoped lattice, and the gap's further change is the undoped host's under this strain, in r²SCAN.", "known_error": "Against measured lattices, for 17 dopants in Si, Ge, diamond, GaAs, GaSb and two oxides, the median error in the strain over the dopants' density was 0.25 Å³, or 9%, with every sign right, which passed our check. In those oxides, Nb's in SrTiO₃ was 1% too large, and Sn's in In₂O₃ 37% too small. It has no layered host.", "mean_linear_strain_percent": 3.961, "linear_strain_over_the_dopants'_density_ang3": 7.15, "gap's_further_change_eV": -0.273}, "bands": {"method": "Each method is a self-consistent run in VASP 6.6.1 (our patched build) on the structure above, with a Gaussian smearing of 0.08 eV and no spin–orbit coupling. Our own script unfolds its orbitals by projecting them on the host's Bloch states. A doped cell's band edge is where most of the weight of the host's edge state has gone, so the dopant's own states may lie in the gap beyond it. Where the dopant splits degenerate states, an edge or valley is the mean of those that fold onto one k-point of the cell. Changes are from the same cell with no dopant, and an edge's own shift is against the mean potential at the cores of the host's atoms beyond the dopant's neighbours. A share on an atom is that of the weight within all the atoms' spheres. Carriers count as free where over half of their orbital (or 35%, if that gives a whole number of them) lies on the host's few states nearest the edge, or nearly all on its nearest dozen, and the edge itself holds some. Two filled orbitals that share one such state evenly count as one. The plane waves reach 430 eV, with the PAW files Bi_d_GW and C_GW. Levels are from the doped cell's valence edge, and their ranges are over the k-points that were run. The dopant's own are the states with over a quarter of their weight on it, within the energies that were looked at. For these levels, an edge that isn't well defined is taken as the undoped cell's, aligned by the potential at the cores, or, in a cell with no free carriers or partly filled band, as its lowest empty level, if that is higher.", "known_error": "Which of a dopant's carriers are bound, and its own levels, weren't checked against measurements, and one dopant in a cell can't be a mixture of charge states. Mo on 6.25% of In₂O₃'s In sites has no free electrons here in HSE06, though measured Mo-doped films have 2 to 5×10²⁰ cm⁻³. In our tests on F in ZnO and Al in Si, a cutoff of 620 eV with finer grids moved the meta-GGAs' change of gap, Fermi level and mass by at most 1%. For Al in 54 atoms of Si, a finer k-mesh moved HSE06's by 3%, 1% and under 1%. The array's shape matters. For 147 dopants in two shapes of cell, scaled to one concentration, r²SCAN's change of gap differed by a median of 0.012 eV (28% of it), and for one in ten by over 0.04 eV, or more than its own size.", "HSE06, a screened hybrid": {"k_mesh": "3×3×3, through Γ", "spin": "It was run without spin.", "outcome": "The run's coarse k-mesh counts 0.42 free electrons for each dopant, but our finer estimate is unreliable here, so they are given no number, Fermi level or mass.", "undoped_gap_eV": 5.296, "conduction_edge": {"note": "It isn't well defined, since the dopant spreads its weight over levels that lie well apart."}, "valence_edge": {"shift_eV": 0.578, "weight_kept_percent": 63, "on_the_dopant_percent": 16.0, "split_between": [{"shift_eV": -1.619, "weight_percent": 26}, {"shift_eV": 0.578, "weight_percent": 63}]}}, "r²SCAN, a meta-GGA": {"k_mesh": "6×6×6, shifted off Γ", "spin": "It was started with a moment, and lost it.", "outcome": "The dopant mixes so strongly with the host's conduction band that its electrons are neither clearly free nor clearly bound, so they are given no number, Fermi level or mass.", "undoped_gap_eV": 4.331, "conduction_edge": {"note": "It isn't well defined, since the dopant spreads its weight over levels that lie well apart."}, "valence_edge": {"shift_eV": 0.548, "weight_kept_percent": 64, "on_the_dopant_percent": 15.0, "split_between": [{"shift_eV": -1.618, "weight_percent": 25}, {"shift_eV": 0.548, "weight_percent": 64}]}, "dopant's_own_levels": [{"shell": "p", "lies": "in the valence band", "mean_eV": -1.58, "range_eV": [-1.9, -1.17], "filled_percent": 100, "on_the_dopant_percent": 27}, {"shell": "s", "lies": "in the conduction band", "mean_eV": 4.0, "range_eV": [3.56, 4.36], "filled_percent": 27, "on_the_dopant_percent": 35}], "energies_looked_at_eV": [-2.7, 7.3]}, "TASK, a meta-GGA made for band gaps": {"k_mesh": "6×6×6, shifted off Γ", "spin": "It was started with a moment, and lost it.", "outcome": "The dopant mixes so strongly with the host's conduction band that its electrons are neither clearly free nor clearly bound, so they are given no number, Fermi level or mass.", "undoped_gap_eV": 4.302, "conduction_edge": {"note": "It isn't well defined, since the dopant spreads its weight over levels that lie well apart."}, "valence_edge": {"shift_eV": 0.555, "weight_kept_percent": 67, "on_the_dopant_percent": 14.0, "split_between": [{"shift_eV": -1.799, "weight_percent": 22}, {"shift_eV": 0.555, "weight_percent": 67}]}, "dopant's_own_levels": [{"shell": "p", "lies": "in the valence band", "mean_eV": -1.82, "range_eV": [-2.14, -1.57], "filled_percent": 100, "on_the_dopant_percent": 27}, {"shell": "s", "lies": "in the conduction band", "mean_eV": 4.02, "range_eV": [3.53, 4.4], "filled_percent": 27, "on_the_dopant_percent": 34}], "energies_looked_at_eV": [-2.9, 7.2]}, "LAK, a meta-GGA made for gaps and bonding": {"k_mesh": "6×6×6, shifted off Γ", "spin": "It was started with a moment, and lost it.", "outcome": "The dopant mixes so strongly with the host's conduction band that its electrons are neither clearly free nor clearly bound, so they are given no number, Fermi level or mass.", "undoped_gap_eV": 4.751, "conduction_edge": {"note": "It isn't well defined, since the dopant spreads its weight over levels that lie well apart."}, "valence_edge": {"shift_eV": 0.635, "weight_kept_percent": 63, "on_the_dopant_percent": 16.0, "split_between": [{"shift_eV": -1.602, "weight_percent": 26}, {"shift_eV": 0.635, "weight_percent": 63}]}, "dopant's_own_levels": [{"shell": "p", "lies": "in the valence band", "mean_eV": -1.54, "range_eV": [-1.88, -1.16], "filled_percent": 100, "on_the_dopant_percent": 28}, {"shell": "s", "lies": "in the conduction band", "mean_eV": 4.2, "range_eV": [3.82, 4.53], "filled_percent": 35, "on_the_dopant_percent": 36}], "energies_looked_at_eV": [-2.8, 7.6]}}, "run_times": ["PBEsol relaxation of a doped cell in VASP, 6 runs (64 atoms): 88 to 300 s each on 8 vCPUs (AMD EPYC, Intel Xeon).", "r²SCAN relaxation of a doped cell in VASP, 4 runs (32 to 64 atoms): 88 to 519 s each on 8 vCPUs (AMD EPYC).", "r²SCAN relaxation of a doped cell in VASP (64 atoms): 1,701 s on 32 vCPUs (AMD EPYC).", "r²SCAN bands of the doped cell in VASP, 2 runs (32 atoms): 122 to 298 s each on 8 vCPUs (AMD EPYC, Intel Xeon).", "r²SCAN stress of the doped cell in VASP, 2 runs (32 atoms): 362 to 370 s each on 8 vCPUs (AMD EPYC, Intel Xeon).", "r²SCAN stress of the undoped cell in VASP (32 atoms): 133 s on 8 vCPUs (AMD EPYC).", "r²SCAN bands of the undoped cell in VASP (32 atoms): 95 s on 8 vCPUs (AMD EPYC).", "TASK bands of the doped cell in VASP (32 atoms): 290 s on 8 vCPUs (AMD EPYC).", "TASK bands of the undoped cell in VASP (32 atoms): 96 s on 8 vCPUs (AMD EPYC).", "LAK bands of the doped cell in VASP (32 atoms): 240 s on 8 vCPUs (AMD EPYC).", "LAK bands of the undoped cell in VASP (32 atoms): 103 s on 8 vCPUs (AMD EPYC).", "HSE06 bands of the doped cell in VASP (32 atoms): 779 s on 16 vCPUs (Intel Xeon).", "HSE06 bands of the undoped cell in VASP (32 atoms): 360 s on 16 vCPUs (AMD EPYC)."]}